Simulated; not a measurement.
{"what": "The passage of one Mo atom through monolayer h-BN with a four-atom hole (one N and its three neighbours) whose 6 rim atoms are replaced by O.", "series": ["Metals through monolayer h-BN with a four-atom hole (one N and its three neighbours) whose 6 rim atoms are replaced by O (the metal changes)", "Mo through openings in monolayer h-BN (the opening changes)"], "method": "Plane-wave PAW DFT in our DFT code, with a smooth cutoff about 540 eV, Gaussian smearing of 0.01 eV, a dipole correction and a search for lower electronic states at each minimum and top. Structures, and every value that names no other method, are from r²SCAN+rVV10 on Γ alone, at its own lattice constant. The values of HSE06+rVV10, rev-vdW-DF2, RPBE are single points at those structures, and not their own minima or saddles. HSE06's rVV10 has our DFT code's own fitted damping. RPBE has no dispersion. The periodic cell is neutral, with one guest, and the sheet free-standing, with no substrate, metal film or field. Energies are static, with no zero-point or thermal terms, and with collinear spin and no spin–orbit coupling.", "search": "The learned potential PET-MAD-S 1.6 proposed the structures: it dropped the atom on up to ten spots of each face (or of one, where they're alike) and put it at 16 random places in the sheet, all within 3.1 Å of the defect's middle. The minima and tops given here were then relaxed in r²SCAN+rVV10, with every atom free and the cell fixed, the tops by a climbing elastic band. The atom was also dropped into the widest channel in r²SCAN+rVV10 itself. The path is the lowest over all those hops, which may be joined through copies by symmetry. Hops that looked far lower than the highest weren't climbed. No path was tried on which the atom stays behind in place of one of the sheet's, so a lower route may exist.", "lab_check": "The barriers are unchecked, as we found no measured one for a metal's passage through a known opening. Against related measurements, mostly on supported sheets or bulk crystals, r²SCAN+rVV10 missed two of our marks. Taking a top under the free atom's energy plus 0.3 eV as passable, it gave 4 of 5 reported outcomes (3 of them inferred with DFT's help), but not the only one that was blocked, Au at bilayer silica. For K on graphene it gave a binding 46% (0.46 eV) stronger, and a height just over 7% lower, than those on graphite, against marks of 25% and 7%. It met our marks on 6 bond lengths in graphene's holes (1.2% off on average; 4 are EXAFS fits of N-doped carbon powders) and on adatoms' sites and magnetism (5 of 6 right, but not Co's site).", "known_errors": "The search can miss a lower path or minimum. A second one, with other random starts and twice the effort, moved 5 of 58 random cases' barriers by over 0.1 eV: one down by 0.4 eV (53%), and four up by 8 to 14%. Another learned potential led DFT to a barrier over 0.1 eV lower in 2 of 27 (by 4 to 5%), and to such a deeper minimum in 1 of 28 (by 7% of its binding). Cells about twice as large moved 10 barriers by 0.05 eV on average (1.5% of their mean, but 45% of the smallest), and their binding energies by up to 7%, though the cases that depend most on the k-mesh weren't among them. In 4 cases VASP, on the same structures, differed by up to 0.02 eV in the barrier (at most 8%) and up to 0.13 eV in the binding energy (29% of that one).", "definitions": "A minimum counts if the guest has pulled none of the sheet's atoms from its place and lies within 3.9 Å of the defect's axis, or else only where no other was found. A landing is the lowest such one that an atom dropped from that side relaxed into, which can lie within the sheet, or at which the proposed paths stopped at over 0.5 Å from the middle on that side, if the way from there has the same top. A barrier is the path's top over that landing, so it leaves out the energy to get away again afterwards. The binding energy is the free atom's and the empty sheet's, less that of the deepest minimum that counts, which needn't lie on the path. A height is over the sheet's middle plane, as that lies about the atom. The solid metal is bcc Mo.", "doubts": ["Some of these results are doubtful; see the notes after them."], "empty_sheet": {"cell": "B33O6N29", "unstrained_lattice_constant_A": 2.499, "faces_are_alike": true, "widest_straight_channel_radius_to_the_nuclei_A": 2.56, "buckling_A": 0.01, "cell_moment_muB": {"r²SCAN+rVV10": 0.0, "HSE06+rVV10": 0.0, "rev-vdW-DF2": 0.0, "RPBE": 0.0}, "highest_filled_and_lowest_empty_level_from_the_upper_vacuum_eV": {"r²SCAN+rVV10": [-6.24, -0.85], "HSE06+rVV10": [-6.8, -1.04]}, "about": "This is the lowest form that was found from starts near the plain cut. One whose atoms have hopped to other sites could be lower.", "largest_move_as_the_opening_relaxed_A": 0.1}, "free_atom_moment_muB": {"r²SCAN+rVV10": 6.0, "HSE06+rVV10": 6.0, "rev-vdW-DF2": 6.0, "RPBE": 6.0}, "outcome": "In r²SCAN+rVV10 the cell's moment is 6 μB at the upper landing and 4 at the top, so the barrier assumes that the spin changes freely on the way.", "energies": {"barrier_from_above_eV": {"r²SCAN+rVV10": 1.12, "HSE06+rVV10": 0.96, "rev-vdW-DF2": 0.76, "RPBE": 1.3}, "binding_energy_eV": {"r²SCAN+rVV10": 0.42, "HSE06+rVV10": 0.33, "rev-vdW-DF2": 0.35, "RPBE": -0.19}, "top_over_the_free_atom_eV": {"r²SCAN+rVV10": 0.71, "HSE06+rVV10": 0.63, "rev-vdW-DF2": 0.41, "RPBE": 1.48}, "deepest_minimum_over_the_solid_metal_eV": {"r²SCAN+rVV10": 5.58}, "top_over_the_solid_metal_eV": {"r²SCAN+rVV10": 6.7}, "deepest_minimum_over_an_adatom_on_the_perfect_sheet_eV": {"r²SCAN+rVV10": -0.17, "HSE06+rVV10": -0.1, "rev-vdW-DF2": -0.1, "RPBE": 0.06}, "top_over_an_adatom_on_the_perfect_sheet_eV": {"r²SCAN+rVV10": 0.96, "HSE06+rVV10": 0.86, "rev-vdW-DF2": 0.66, "RPBE": 1.36}}, "agreement": {"barrier_from_above": "The 4 functionals span 0.54 eV (48% of r²SCAN+rVV10's value), and agree on the sign.", "binding_energy": "The 4 functionals span 0.61 eV (145% of r²SCAN+rVV10's value), and differ in sign.", "top_over_the_free_atom": "The 4 functionals span 1.07 eV (151% of r²SCAN+rVV10's value), and agree on the sign."}, "rates": {"about": "log₁₀ of the passages a second of an atom at the upper landing, by Arrhenius's law with an assumed, and not calculated, attempt frequency of 10¹³ per second. It leaves out getting away on the far side, and the atom's leaving by easier ways.", "at_100_C": {"r²SCAN+rVV10": -2.1, "HSE06+rVV10": 0.0, "rev-vdW-DF2": 2.7, "RPBE": -4.6, "spread_in_decades": 7.3}, "at_400_C": {"r²SCAN+rVV10": 4.6, "HSE06+rVV10": 5.8, "rev-vdW-DF2": 7.3, "RPBE": 3.3, "spread_in_decades": 4.0}}, "landing_from_above": {"height_A": 1.8, "nearest_neighbours_A": {"O": [3.13, 3.13, 3.13, 3.14, 3.14, 3.14], "B": [3.44, 3.44, 3.45]}, "guest_hirshfeld_moment_muB": 5.61, "guest_bader_charge_e": 0.1, "largest_move_of_a_sheet_atom_A": 0.05, "cell_moment_muB": {"r²SCAN+rVV10": 6.0, "HSE06+rVV10": 6.0, "rev-vdW-DF2": 6.0, "RPBE": 6.0}, "highest_filled_and_lowest_empty_level_from_the_upper_vacuum_eV": {"r²SCAN+rVV10": [-3.62, -1.38], "HSE06+rVV10": [-3.64, -1.57]}}, "top_of_the_path": {"height_A": -0.33, "nearest_neighbours_A": {"O": [2.58, 2.58, 2.58, 2.58, 2.58, 2.58], "B": [2.98, 2.98, 2.98]}, "guest_hirshfeld_moment_muB": 4.09, "guest_bader_charge_e": 0.45, "largest_move_of_a_sheet_atom_A": 0.04, "cell_moment_muB": {"r²SCAN+rVV10": 4.0, "HSE06+rVV10": 4.0, "rev-vdW-DF2": 4.05, "RPBE": 4.0}, "highest_filled_and_lowest_empty_level_from_the_upper_vacuum_eV": {"r²SCAN+rVV10": [-1.83, -1.37], "HSE06+rVV10": [-1.88, -1.47]}, "energy_of_bending_the_sheet_alone_eV": 0.1}, "path": {"about": "From above to below, in r²SCAN+rVV10. Energies count from the landing from above, and the images' include the smearing's entropy.", "steps": [{"minimum_eV": 0.0, "height_A": 1.8, "nearest_neighbours_A": {"O": [3.13, 3.13, 3.13, 3.14, 3.14, 3.14], "B": [3.44, 3.44, 3.45]}}, {"hop": "climbed", "top_eV": 1.12, "images_height_A": [1.8, 1.34, 0.82, -0.33, -0.83, -1.27, -1.8], "images_eV": [0.0, 0.08, 0.49, 1.12, 0.47, 0.11, 0.0], "images_cell_moment_muB": [6.0, 6.0, 6.0, 4.0, 6.0, 6.0, 6.0]}, {"minimum_eV": 0.0, "height_A": -1.8, "nearest_neighbours_A": {"O": [3.13, 3.13, 3.13, 3.14, 3.14, 3.14], "B": [3.44, 3.44, 3.45]}}], "crosses_this_far_from_the_axis_A": 0.0}, "structures": {"about": "Cartesian positions in Å, from r²SCAN+rVV10, of the guest and of 24 of the sheet's atoms about its way.", "cell": [[14.996, 0.0, 0.0], [-7.498, 12.987, 0.0], [0.0, 0.0, 14.0]], "empty": ["B -2.44 2.88 0.00", "O -1.20 2.26 0.00", "N -2.49 4.33 0.00", "B 1.28 -3.55 0.00", "O 1.35 -2.17 0.00", "O 2.56 -0.09 0.00", "B 0.00 2.93 0.00", "O 1.20 2.26 0.00", "N 0.00 4.36 0.00", "B 2.53 -1.46 0.00", "N 3.78 -2.18 0.00", "B 3.71 0.67 0.00", "N 4.99 -0.01 0.00", "B 2.44 2.88 0.00", "N 3.68 2.13 0.00", "N 2.49 4.33 0.00", "N -3.78 -2.18 0.00", "B -3.71 0.67 0.00", "O -2.56 -0.09 0.00", "N -3.68 2.13 0.00", "B -1.28 -3.55 0.00", "N 0.00 -4.25 0.00", "B -2.53 -1.46 0.00", "O -1.35 -2.17 0.00"], "landing_from_above": ["Mo 0.00 -0.01 1.77", "B -2.44 2.88 -0.02", "O -1.20 2.26 -0.05", "N -2.49 4.33 0.00", "B 1.28 -3.55 -0.01", "O 1.36 -2.17 -0.04", "O 2.55 -0.09 -0.04", "B 0.00 2.93 -0.03", "O 1.20 2.26 -0.05", "N 0.00 4.36 0.00", "B 2.54 -1.47 -0.02", "N 3.78 -2.18 0.00", "B 3.72 0.67 -0.02", "N 4.99 -0.01 0.00", "B 2.44 2.88 -0.02", "N 3.68 2.13 -0.02", "N 2.49 4.33 0.00", "N -3.78 -2.18 0.00", "B -3.72 0.67 -0.02", "O -2.55 -0.09 -0.04", "N -3.68 2.13 -0.02", "B -1.28 -3.55 -0.01", "N 0.00 -4.25 -0.01", "B -2.54 -1.47 -0.02", "O -1.36 -2.17 -0.04"], "top_of_the_path": ["Mo 0.00 0.00 -0.31", "B -2.45 2.89 0.01", "O -1.19 2.27 0.02", "N -2.49 4.33 0.00", "B 1.28 -3.56 0.01", "O 1.37 -2.17 0.02", "O 2.56 -0.10 0.02", "B 0.00 2.96 0.01", "O 1.19 2.27 0.02", "N 0.00 4.38 0.01", "B 2.57 -1.48 0.02", "N 3.79 -2.19 0.01", "B 3.72 0.67 0.01", "N 5.00 -0.01 0.00", "B 2.45 2.89 0.01", "N 3.68 2.13 0.01", "N 2.49 4.33 0.00", "N -3.79 -2.19 0.01", "B -3.72 0.67 0.01", "O -2.56 -0.10 0.02", "N -3.68 2.13 0.01", "B -1.28 -3.56 0.01", "N 0.00 -4.25 0.01", "B -2.57 -1.48 0.01", "O -1.37 -2.17 0.02"]}, "notes_on_the_results": {"doubts": ["The top is a crossing of two electronic states, and not a smooth saddle. Other functionals would put that crossing elsewhere, so their single points there are probably too low."]}, "run_times": ["relaxation with r²SCAN+rVV10 in our DFT code (2 atoms): 4 s on 8 vCPUs (AMD EPYC).", "starting structures, relaxed by the learned potential PET-MAD-S 1.6 (68 atoms): 58 s on 4 vCPUs (AMD EPYC).", "r²SCAN+rVV10 relaxations in our DFT code, with searches for lower electronic states, 8 runs (68 to 69 atoms): 30 to 312 s each on 16 vCPUs (AMD EPYC, Intel Xeon).", "a search for resting places and paths, by the learned potential PET-MAD-S 1.6 (69 atoms): 117 s on 8 vCPUs (AMD EPYC).", "r²SCAN+rVV10 climbing elastic band in our DFT code, with a search for lower electronic states at its top, 2 runs (69 atoms): 549 to 1,468 s each on 16 vCPUs (AMD EPYC).", "single points in our DFT code, with searches for lower electronic states, by r²SCAN+rVV10, rev-vdW-DF2, RPBE, 4 runs (1 to 69 atoms): 38 to 162 s each on 16 vCPUs (AMD EPYC).", "HSE06+rVV10 single point in our DFT code, started from r²SCAN+rVV10's, with searches for lower electronic states, 3 runs (1 to 69 atoms): 14 to 32 s each on one H200.", "single points in our DFT code, with searches for lower electronic states, by r²SCAN+rVV10 (68 atoms): 29 s on 16 vCPUs (AMD EPYC).", "HSE06+rVV10 single point in our DFT code, started from r²SCAN+rVV10's, with searches for lower electronic states (68 atoms): 20 s on one H100.", "r²SCAN+rVV10 relaxation of the solid metal in our DFT code (1 atoms): 10 s on 8 vCPUs (AMD EPYC)."]}